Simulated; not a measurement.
{"material": "amorphous SiO₂/largely crystalline HfO₂ with an oxide layer of 75% Al and 25% Eu", "family": "dipole layers between amorphous silica and largely crystalline hafnia", "design": {"dopant": "Eu", "codopant": "Al", "share": 75}, "added_cations_1e14_per_cm2": {"Al": 5.44, "Eu": 1.81}, "method": "Learned potentials made this structure. NEP89 quenched the two films, and PET-MAD relaxed them, and then, with every mass set to 25 u, melted the middle of the stack at 5000 K, held it at 3200 K for 4.5 ps, cooled it to 1400 K in 9 ps and then to 100 K, and relaxed it. r²SCAN in VASP at 420 eV (PAW, Γ point, dipole correction) then relaxed it for up to 12 steps, towards 0.12 eV/Å. Atoms tagged 0 stayed where the potentials put them, and those tagged 2 moved as one body. A threshold shift is the vacuum step of a blank, which is the same stack with a layer of HfO₂, less this stack's. The learned potential is poor for open 4f shells, so it melted Y in place of Eu, and only the DFT relaxation tells the two apart. There Eu is trivalent, with its 4f electrons held in the core, so their levels are left out of the gap. Our DFT code has no PAW file of Eu, Gd or Yb with 4f in the core, so VASP calculated these cells. The undoped ones are our DFT code's.", "check_against_measurements": "This method missed its check: for six elements, differences between mean shifts were 0.32 V off, where 0.25 was allowed and predicting no change gives 0.44. That supports a large change's direction, and not its size. The other quantities are unchecked. Measured with Al alone, in other stacks: +40 mV for each 10¹⁴/cm² (Suarez-Segovia et al., IEEE Electron Device Letters), and +0.12 V for 0.56 nm of its oxide (Zheng et al., IEEE Transactions on Electron Devices, 2022). No measured shift was compared for Eu.", "limits": "There is no silicon channel, gate metal or fixed charge, and the layer was put at the interface by hand. The potentials have no explicit long-range electrostatics. PET-MAD's energies favour large dipoles more than r²SCAN's do, so it probably exaggerates differences between layers. The slab's free faces can set its gap. The melt's height is fixed by an assumed volume for each oxide, which the added thickness mostly repeats.", "note": "This is one small glass. Its step scatters from glass to glass by 0.6 to 1.2 V, depending on the layer, so only the mean of many is a prediction. A state's shares are of its weight inside VASP's PAW spheres, and another division would give other shares.", "zero_of_the_shifts": "The blank only adds HfO₂ to HfO₂, which should shift nothing, yet its vacuum step lies 0.26 ± 0.05 V from that of the stack with no layer, for an unknown cause. So the zero of these shifts is unsure by about that much, and those from the blank were mostly more negative than the measured ones.", "threshold_shift_of_all_cells_V": {"mean": 0.061, "standard_error": 0.088, "cells": 125, "mean_from_the_stack_with_no_layer": 0.329}, "r2SCAN": {"vacuum_step_hafnia_less_silica_eV": -1.513, "slab_gap_eV": 4.35, "highest_filled_state_shares": {"O": 0.96, "Si": 0.0, "Hf": 0.01, "Eu": 0.02, "Al": 0.0}, "lowest_empty_state_shares": {"O": 0.13, "Si": 0.0, "Hf": 0.87, "Eu": 0.0, "Al": 0.0}, "threshold_shift_V": -0.113, "largest_force_left_eV_per_angstrom": 0.108, "dopants": {"Al": {"effective_coordination_number": 3.9, "oxygen_bond_angstrom": 1.748, "share_of_its_oxygens_on_Si": 0.4, "share_of_its_oxygens_on_Hf": 0.55}, "Eu": {"effective_coordination_number": 5.44, "oxygen_bond_angstrom": 2.31, "share_of_its_oxygens_on_Si": 0.25, "share_of_its_oxygens_on_Hf": 0.58}}, "Si_O_Si_bridges": 42, "oxygens_on_one_Si": 12, "O_O_bonds": 0}, "structure_from_the_learned_potentials": {"cell_angstrom": [10.5, 10.5, 29.0], "elements": "O Si O O O O O O O O O O O Si Si Si O O Si Si O O O O Si Si O Si Si O Si O Si O O O O Si O Si Si O O O Si O O O O O Si O O O O O O O Si O Si O Si O O Si Si Si Si O O O O Hf O O O Hf O O O Hf O O Hf O O Hf Hf O O Hf O O O O Hf O O O O Hf Hf O Hf O Hf Hf O Hf O O O Hf O O Hf O O Hf O O O Hf Hf O Hf O O O O Hf Hf O O Hf O O O O O Hf O O Eu O Al O O Al O Al O Eu O O Al O O O Al Al O O", "tags": "10011000111011110011001000001110011011000111110101101001111000011100110012112122211122112221111112212122222121121222112122112111221221122111222111111111111111111111", "positions_angstrom": [[8.006, 10.416, 15.311], [8.002, 7.991, 6.19], [7.133, 3.147, 7.561], [8.312, 6.129, 9.19], [1.398, 7.016, 10.336], [8.863, 3.274, 5.653], [6.727, 7.056, 5.803], [1.797, 2.548, 8.64], [0.5, 8.93, 11.712], [3.941, 6.614, 10.741], [5.352, 8.671, 10.351], [3.029, 1.208, 6.726], [2.755, 9.458, 10.485], [6.944, 0.934, 14.703], [9.358, 2.213, 11.85], [5.267, 7.329, 11.216], [7.755, 9.486, 5.528], [6.931, 1.698, 5.304], [2.362, 4.96, 12.654], [4.013, 0.57, 15.045], [6.109, 5.636, 7.936], [7.339, 0.576, 7.664], [10.366, 2.695, 10.652], [2.779, 5.827, 8.542], [5.842, 5.8, 6.349], [6.678, 1.872, 8.431], [9.803, 2.257, 8.109], [6.895, 0.259, 6.106], [5.179, 1.016, 12.332], [1.558, 6.427, 12.867], [0.623, 7.162, 11.734], [10.271, 7.116, 8.321], [10.006, 3.238, 6.79], [3.014, 1.844, 15.246], [1.777, 3.655, 13.336], [5.298, 10.439, 6.108], [6.54, 6.456, 10.77], [6.713, 2.972, 11.017], [10.113, 4.796, 7.236], [2.876, 5.554, 6.942], [8.895, 7.682, 8.979], [6.383, 4.162, 9.998], [3.818, 5.177, 13.251], [7.086, 1.778, 9.975], [1.412, 10.18, 10.997], [9.908, 2.451, 13.374], [8.03, 8.326, 7.775], [2.342, 4.686, 11.024], [1.516, 6.285, 6.357], [4.005, 0.576, 13.392], [4.245, 9.756, 9.933], [4.183, 9.732, 8.274], [8.068, 3.239, 11.855], [0.881, 2.665, 6.141], [4.234, 6.1, 6.218], [8.788, 8.686, 10.184], [2.576, 7.42, 17.24], [4.753, 0.499, 10.856], [2.608, 5.988, 10.104], [3.01, 3.944, 6.748], [10.464, 6.344, 6.897], [6.355, 4.455, 5.534], [4.367, 0.51, 7.311], [9.663, 6.591, 11.797], [0.679, 0.387, 9.707], [6.836, 5.585, 9.382], [2.219, 2.569, 7.06], [7.271, 3.165, 5.948], [0.403, 1.966, 9.301], [6.526, 0.55, 13.137], [9.401, 7.14, 5.891], [5.075, 1.674, 8.214], [3.828, 2.279, 19.998], [9.191, 10.194, 23.268], [7.873, 7.483, 15.186], [5.509, 8.14, 17.475], [5.691, 8.731, 21.875], [9.002, 6.628, 19.5], [2.191, 0.954, 21.688], [2.192, 3.479, 21.876], [7.441, 0.988, 23.644], [5.795, 8.724, 19.35], [0.44, 5.677, 17.194], [8.601, 4.772, 19.427], [7.44, 7.612, 22.164], [3.939, 6.238, 23.636], [0.567, 2.942, 15.696], [1.316, 1.802, 13.834], [2.191, 10.196, 23.269], [3.942, 9.046, 23.696], [9.189, 0.948, 21.685], [5.743, 1.291, 19.561], [4.41, 10.296, 19.319], [0.758, 0.327, 15.125], [10.269, 8.396, 15.754], [7.365, 7.617, 20.064], [9.145, 1.037, 19.23], [3.941, 0.988, 23.639], [2.191, 8.729, 21.877], [6.435, 5.483, 14.54], [5.692, 6.205, 21.683], [9.195, 3.428, 15.186], [3.941, 2.363, 22.169], [9.191, 3.474, 21.88], [5.691, 4.948, 23.265], [7.438, 3.798, 23.694], [3.939, 7.614, 22.166], [6.532, 6.394, 16.4], [7.44, 9.046, 23.691], [2.328, 0.775, 19.526], [4.102, 7.733, 20.06], [0.442, 3.795, 23.694], [2.933, 4.098, 17.007], [5.692, 10.197, 23.268], [9.192, 8.725, 21.876], [0.438, 6.236, 23.644], [0.905, 9.873, 16.797], [8.85, 2.294, 17.709], [9.194, 6.198, 21.684], [2.244, 7.545, 19.42], [2.185, 6.202, 21.686], [3.942, 3.798, 23.694], [0.327, 7.422, 20.0], [9.575, 6.469, 16.092], [0.44, 7.609, 22.17], [7.525, 2.424, 14.843], [7.54, 3.706, 18.202], [8.348, 7.007, 17.628], [0.442, 9.045, 23.696], [7.44, 6.239, 23.636], [8.177, 4.722, 16.515], [2.19, 4.946, 23.268], [7.44, 2.361, 22.17], [1.902, 9.454, 18.757], [2.592, 5.616, 19.013], [0.441, 2.36, 22.168], [5.691, 3.48, 21.874], [5.721, 2.674, 18.152], [0.477, 1.644, 19.942], [9.91, 10.233, 17.966], [5.694, 0.954, 21.687], [9.191, 4.946, 23.268], [0.439, 0.986, 23.64], [5.477, 2.598, 11.995], [4.266, 4.234, 18.865], [1.549, 0.771, 12.154], [4.002, 8.212, 16.494], [1.986, 1.308, 17.643], [3.416, 9.731, 15.802], [8.782, 8.989, 14.844], [5.525, 0.803, 15.543], [2.133, 5.633, 17.316], [5.515, 7.428, 12.806], [7.949, 6.516, 13.056], [5.966, 5.256, 17.962], [9.08, 0.653, 11.695], [9.176, 9.445, 11.664], [4.631, 6.945, 15.496], [7.526, 2.295, 20.022], [8.655, 8.693, 13.128], [4.946, 6.188, 13.953], [2.076, 2.649, 16.527], [7.11, 10.317, 19.23], [9.445, 5.289, 14.42]]}, "structure_after_r2SCAN": {"cell_angstrom": [10.5, 10.5, 29.0], "elements": "O Si O O O O O O O O O O O Si Si Si O O Si Si O O O O Si Si O Si Si O Si O Si O O O O Si O Si Si O O O Si O O O O O Si O O O O O O O Si O Si O Si O O Si Si Si Si O O O O Hf O O O Hf O O O Hf O O Hf O O Hf Hf O O Hf O O O O Hf O O O O Hf Hf O Hf O Hf Hf O Hf O O O Hf O O Hf O O Hf O O O Hf Hf O Hf O O O O Hf Hf O O Hf O O O O O Hf O O Eu O Al O O Al O Al O Eu O O Al O O O Al Al O O", "tags": "10011000111011110011001000001110011011000111110101101001111000011100110012112122211122112221111112212122222121121222112122112111221221122111222111111111111111111111", "positions_angstrom": [[7.945, 10.576, 15.266], [8.002, 7.991, 6.19], [7.133, 3.147, 7.561], [8.316, 6.136, 9.21], [1.39, 7.113, 10.31], [8.863, 3.274, 5.653], [6.727, 7.056, 5.803], [1.797, 2.548, 8.64], [0.484, 9.013, 11.713], [3.925, 6.761, 10.674], [5.374, 8.819, 10.414], [3.029, 1.208, 6.726], [2.743, 9.539, 10.514], [6.89, 1.105, 14.664], [9.348, 2.296, 11.86], [5.25, 7.433, 11.2], [7.755, 9.486, 5.528], [6.931, 1.698, 5.304], [2.342, 5.09, 12.656], [3.959, 0.817, 15.052], [6.109, 5.636, 7.936], [7.339, 0.576, 7.664], [10.369, 2.757, 10.657], [2.779, 5.827, 8.542], [5.842, 5.8, 6.349], [6.678, 1.872, 8.431], [9.803, 2.257, 8.109], [6.895, 0.259, 6.106], [5.105, 1.148, 12.317], [1.558, 6.567, 12.854], [0.611, 7.262, 11.707], [10.271, 7.116, 8.321], [10.006, 3.238, 6.79], [2.988, 2.111, 15.229], [1.717, 3.797, 13.313], [5.298, 10.439, 6.108], [6.508, 6.551, 10.728], [6.694, 3.035, 11.009], [10.113, 4.796, 7.236], [2.876, 5.554, 6.942], [8.895, 7.682, 8.979], [6.368, 4.229, 10.006], [3.787, 5.295, 13.283], [7.056, 1.824, 9.982], [1.402, 10.266, 11.03], [9.872, 2.551, 13.392], [8.03, 8.326, 7.775], [2.357, 4.801, 11.034], [1.516, 6.285, 6.357], [3.933, 0.769, 13.4], [4.227, 9.842, 9.943], [4.183, 9.732, 8.274], [8.052, 3.312, 11.832], [0.881, 2.665, 6.141], [4.234, 6.1, 6.218], [8.806, 8.723, 10.159], [2.46, 7.738, 17.208], [4.67, 0.629, 10.846], [2.599, 6.083, 10.086], [3.01, 3.944, 6.748], [10.464, 6.344, 6.897], [6.355, 4.455, 5.534], [4.367, 0.51, 7.311], [9.664, 6.657, 11.76], [0.653, 0.433, 9.734], [6.824, 5.634, 9.381], [2.219, 2.569, 7.06], [7.271, 3.165, 5.948], [0.396, 2.004, 9.311], [6.452, 0.667, 13.116], [9.401, 7.14, 5.891], [5.075, 1.674, 8.214], [3.778, 2.606, 19.95], [9.122, 10.588, 23.182], [7.827, 7.657, 15.136], [5.427, 8.43, 17.448], [5.622, 9.124, 21.788], [8.94, 6.961, 19.435], [2.122, 1.347, 21.602], [2.123, 3.872, 21.79], [7.373, 1.381, 23.557], [5.734, 9.067, 19.297], [0.325, 5.982, 17.254], [8.542, 5.112, 19.38], [7.371, 8.006, 22.078], [3.87, 6.632, 23.549], [0.536, 3.18, 15.67], [1.279, 1.963, 13.826], [2.123, 10.589, 23.183], [3.873, 9.44, 23.609], [9.12, 1.342, 21.599], [5.678, 1.62, 19.483], [4.353, 10.628, 19.259], [0.721, 0.547, 15.145], [10.2, 8.604, 15.754], [7.314, 7.981, 19.993], [9.099, 1.384, 19.136], [3.872, 1.382, 23.553], [2.122, 9.122, 21.791], [6.328, 5.658, 14.645], [5.623, 6.598, 21.596], [9.133, 3.571, 15.256], [3.872, 2.757, 22.082], [9.122, 3.867, 21.793], [5.622, 5.341, 23.178], [7.369, 4.192, 23.608], [3.871, 8.008, 22.08], [6.458, 6.698, 16.394], [7.371, 9.44, 23.605], [2.274, 1.108, 19.458], [4.034, 8.085, 19.993], [0.374, 4.189, 23.608], [2.861, 4.452, 16.956], [5.623, 10.59, 23.182], [9.124, 9.119, 21.79], [0.37, 6.63, 23.558], [0.832, 10.057, 16.777], [8.789, 2.618, 17.588], [9.126, 6.591, 21.597], [2.166, 7.878, 19.394], [2.116, 6.596, 21.599], [3.873, 4.191, 23.608], [0.244, 7.801, 19.936], [9.482, 6.647, 16.061], [0.372, 8.002, 22.083], [7.483, 2.594, 14.782], [7.477, 4.028, 18.18], [8.265, 7.295, 17.575], [0.373, 9.438, 23.61], [7.372, 6.633, 23.549], [8.143, 4.975, 16.499], [2.122, 5.34, 23.181], [7.371, 2.754, 22.083], [1.845, 9.779, 18.717], [2.479, 5.957, 18.994], [0.373, 2.754, 22.082], [5.622, 3.874, 21.788], [5.668, 2.991, 18.078], [0.402, 1.986, 19.862], [9.863, 10.546, 17.93], [5.625, 1.348, 21.601], [9.122, 5.339, 23.182], [0.37, 1.379, 23.554], [5.438, 2.718, 11.978], [4.207, 4.595, 18.872], [1.514, 0.859, 12.189], [3.919, 8.481, 16.476], [1.984, 1.667, 17.629], [3.333, 10.003, 15.818], [8.737, 9.159, 14.797], [5.483, 1.007, 15.526], [2.018, 5.947, 17.31], [5.479, 7.504, 12.79], [7.906, 6.586, 13.028], [5.96, 5.572, 17.961], [9.049, 0.74, 11.683], [9.16, 9.535, 11.621], [4.546, 7.222, 15.471], [7.463, 2.65, 19.935], [8.638, 8.809, 13.092], [4.872, 6.348, 13.996], [2.059, 2.966, 16.479], [7.042, 10.655, 19.167], [9.407, 5.412, 14.431]]}, "run_times": ["melt and quench of 2 cells with the learned potential PET-MAD, 64 runs (164 atoms): 3,118 to 6,490 s each on 4 vCPUs (AMD EPYC).", "r²SCAN relaxation in VASP, 128 runs (164 atoms): 824 to 10,440 s each on 16 vCPUs (AMD EPYC, Intel Xeon).", "HSE06 single point in VASP, 4 runs (164 atoms): 1,146 to 2,116 s each on 16 vCPUs (AMD EPYC)."]}